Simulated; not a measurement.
{"formula": "Nd4MnOSe6", "space_group": "P6_3mc", "property": "orbital make-up of the electronic states", "method": {"name": "r²SCAN, with Löwdin's projections of the states", "program": "our DFT code", "known_error": "In our tests on 61 crystals, our DFT code and VASP agreed within 0.05 eV on a centre and 1 point on a share nine times in ten, but another choice of orbitals often changes a share by 10 to 60% of itself, and typically moves a centre by 0.1 eV, or by 0.3 for an early metal's d and 0.7 for a metal's p."}, "notes": ["Our DFT code projects the states on free atoms' orbitals, made orthogonal by Löwdin's method, and our own script averages over energy, so counts and shares are approximate.", "A shell's centre is the mean energy of the middle 80% of its filled states, over all its element's atoms, and its marks are the means around their 10% and 90% points. Its count includes its share of the bonds, so a formally empty shell has one too.", "What a shell has below the lowest energy that is counted, as in the 2s bands of N, O and F, is left out, so its count can be short.", "Energies are from the valence-band top, and states are counted down to −12 eV. A shell may have gaps between its marks, so its centre is a mean and needn't be a level. Weight in a distant band can pull a mark far out, and the centre too.", "The shares of the highest filled and the lowest empty state are means over any states that are degenerate with them. Those within 0.3 eV can differ, since a flatter band nearby can outweigh that state.", "The rest of the states lies in shells that aren't named, such as most elements' outer s, or in no orbital, as between the atoms. Most metals' empty p shells aren't projected on, so their neighbours' counts and shares take in part of that weight.", "The d shell of Nd is wide enough to take in part of the neighbours' states, so its weight in the filled states can be too high.", "These states are calculated without spin–orbit coupling, which would split Se 4p.", "The remaining notes are on the crystal's structure and ground state.", "Nd is calculated as trivalent, with its 4f electrons held in the core, so their moment and levels are left out. Its PAW file is pslibrary's, regenerated with an added f projector that was set by agreement with VASP.", "r²SCAN can choose the wrong magnetic order, or give one to a crystal that really has none."], "caution": "The crystal's structure or ground state is in some doubt; see the notes after the results.", "values": {"filled_shells": {"Nd 5d": {"electrons_per_atom": 1.6, "centre_eV": -2.79, "lower_mark_eV": -5.6, "upper_mark_eV": -1.0}, "Mn 3d": {"electrons_per_atom": 5.3, "centre_eV": -2.92, "lower_mark_eV": -3.9, "upper_mark_eV": -1.0}, "O 2p": {"electrons_per_atom": 4.8, "centre_eV": -3.93, "lower_mark_eV": -4.5, "upper_mark_eV": -2.3}, "Se 4p": {"electrons_per_atom": 4.7, "centre_eV": -2.2, "lower_mark_eV": -4.0, "upper_mark_eV": -0.7}}, "shares_within_0.3_eV_of_the_valence_band_top_percent": {"Se 4p": 75, "Mn 3d": 14, "Nd 5d": 7, "O 2p": 1, "the rest": 3}, "shares_within_0.3_eV_of_the_conduction_band_bottom_percent": {"Mn 3d": 48, "Nd 5d": 37, "Se 4p": 6, "O 2p": 1, "the rest": 8}, "shares_of_the_highest_filled_state_percent": {"Se 4p": 74, "Mn 3d": 17, "Nd 5d": 6, "the rest": 3}, "shares_of_the_lowest_empty_state_percent": {"Mn 3d": 48, "Nd 5d": 39, "Se 4p": 4, "O 2p": 1, "the rest": 8}}, "structure": {"cell": {"a": 9.671, "c": 7.012}, "sites": [["Nd", "2b", "1/3", "2/3", 0], ["Nd", "6c", 0.2008, 0.7992, 0.454], ["Mn", "2a", 0, 0, 0.2851], ["O", "2b", "1/3", "2/3", 0.3355], ["Se", "6c", 0.1266, 0.8734, 0.0587], ["Se", "6c", 0.4689, 0.5311, 0.7381]], "relaxed_in": "r²SCAN", "starting_structure": "a measured one from the Crystallography Open Database"}, "ground_state": {"method": "r²SCAN", "program": "our DFT code", "energy_above_hull_meV_per_atom": 18, "magnetic_order_without_4f_moments": "antiferromagnetic"}, "notes_on_the_results": {"notes": ["The remaining notes are on the crystal's structure and ground state.", "Without a U, the gap in r²SCAN of a compound with moments on an open d shell can be several times too narrow."]}, "run_times": {"this_property": ["Our DFT code, r²SCAN single point with density of states (24 atoms, 36 k-points, 392-point k-mesh for the density of states, spin-polarised): 3.7 min on 16 vCPUs (AMD EPYC)."]}}